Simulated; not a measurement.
{"formula": "CuAlSe2", "space_group": "I-42d", "property": "point defect", "of": {"defect": "Cu vacancy"}, "method": {"name": "HSE06 supercell at one k-point, with the atoms held where r²SCAN left them after a search in PBEsol, and corrected for its size", "program": "VASP 6.6.1, with our DFT code for the band gap and the permittivities, and pydefect 0.10.1 for the correction", "known_error": "This sort of defect wasn't checked systematically, but donors' levels deeper than 0.1 eV were 0.3 eV from measured ones on average, and anion vacancies' 0.5 eV."}, "notes": ["Charges from +1 to −1 were calculated, in a supercell of 48 atoms whose images lie 10.4 Å apart. There, at one k-point, VASP relaxed six defect structures with PBEsol, and then, with r²SCAN, the best at each charge that the defect held. A relaxation stops, often at its first step in the second functional, once it is predicted to gain under 4 meV more in the first or 8 meV in the second, and that gain is counted. One that runs out of steps may have up to 50 meV left. The size correction (after Kumagai and Oba) uses a static permittivity of 8.8 to 9.0 by axis.", "A shallow level's depth isn't the hybrid's own, since the model takes its mass and permittivity from the study in r²SCAN.", "The remaining notes are on the crystal's structure and ground state.", "r²SCAN puts Cu's and Ag's filled d levels too high, so such a compound's gap is typically 0.6 to 1.1 eV too narrow, and can close."], "caution": "Some of these results are doubtful; see the notes after them.", "structure": {"cell": {"a": 5.595, "c": 11.046}, "sites": [["Cu", "4a", 0, 0, 0], ["Al", "4b", 0, 0, 0.5], ["Se", "8d", 0.2526, 0.25, 0.125]], "relaxed_in": "r²SCAN", "starting_structure": "a measured one from the Crystallography Open Database"}, "values": {"host_band_gap_eV": 2.28, "stable_charges": [0, -1], "transition_levels": [{"charges": "0/-1", "above_valence_band_eV": 0.11, "below_conduction_band_eV": 2.17, "kind": "shallow acceptor"}]}, "ground_state": {"method": "r²SCAN", "program": "our DFT code", "energy_above_hull_meV_per_atom": 0, "magnetic_order": "none"}, "notes_on_the_results": {"notes": ["VASP then ran HSE06 on two of the defect's structures and on the perfect cell, with the atoms held. Those are the states that were stable in r²SCAN or might become so, and the hybrid hasn't tested any other charge. The valence-band top is the perfect cell's highest level, moved by r²SCAN's step from its k-point to the true top, and the gap of 2.3 eV is HSE06's by our DFT code.", "As the Fermi level rises through the gap, the defect's charge goes from 0 to −1. (0/−1) is shallow: no deeper state of its hole was found, and a hydrogen-like model with a calculated band mass of 0.65 free-electron masses binds it by roughly 0.11 eV. No positive state was found to be stable in the gap.", "Counting from the valence-band top, the study from r²SCAN's energies, in the same gap, has (0/−1) shallow, about 0.11 eV from its own band's edge by a hydrogen-like model.", "At a charge of −1, its 4 nearest Se (at first 2.42 Å away) move about 0.1 Å inwards.", "In HSE06 some of the charge is in a band at a charge of 0, so that state is left out.", "These further numbers aren't settled. A state at a charge of 0 isn't counted, since some of the charge is in a band. If it is counted, then by HSE06's own states, at 0 and −1, (0/−1) lies 0.09 eV above the valence-band top. The energy of so spread a hole depends on the cell. At its one k-point, the perfect crystal's highest filled level lies 0.20 eV below the valence-band top, and the hole gains up to 0.13 eV by exchange with itself."]}, "run_times": {"this_property": ["Our DFT code, r²SCAN single point (8 atoms, 75 k-points): 9 s on 4 vCPUs (Intel Xeon).", "Our DFT code, HSE06 single point with band energies (8 atoms, 75 k-points, bands at 1 k-point): 74 s on 16 vCPUs (Intel Xeon).", "Our DFT code, r²SCAN single point with band energies (8 atoms, 147 k-points, bands at 4 k-points): 14 s on 4 vCPUs (Intel Xeon).", "Our DFT code, r²SCAN DFPT Γ-point phonons, permittivity and Born charges with their ground state (8 atoms, 5×5×5 k-mesh, 6×6×6 k-mesh for the field's response in a reduced basis): 4.8 min on 16 vCPUs (Intel Xeon).", "pydefect, finite-size charge corrections, 6 runs: 2 to 3 s each on 4 vCPUs (AMD EPYC), summing to 13 s.", "Its runs, timed or not, include those on the perfect crystal, and the semilocal search for the defect's structures."]}}